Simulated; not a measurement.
{"formula": "TlBaMnCl5", "space_group": "C2/c", "property": "Bader charges", "method": {"name": "r²SCAN+U+rVV10 (U = 1.7 eV on Mn), with Bader's analysis of the density", "program": "our DFT code", "known_error": "In our tests on over 100 crystals, our DFT code's and VASP's mean charges of an element differed by 0.01 e in the median, and by about 0.3 e at most, in perchlorates, where our DFT code's match a calculation with all the electrons."}, "notes": ["A Bader charge is not an oxidation state: in a salt it's usually smaller, and in an alloy it also counts how the atoms share the space.", "Our own script averages the atoms' charges, and gives any maximum of the density on a bond between two like atoms of a non-metal or metalloid to those atoms.", "The values leave out spin–orbit coupling.", "The remaining notes are on the crystal's structure and ground state.", "In our tests on five chlorides and bromides, the gap in r²SCAN with a U was up to 1.5 eV too narrow.", "With spin–orbit coupling a gap in r²SCAN+U+rVV10 is usually too narrow, so it needn't be nearer the real one than the gap without.", "r²SCAN+U+rVV10 can choose the wrong magnetic order, or give one to a crystal that really has none."], "caution": "The crystal's structure or ground state is in some doubt; see the notes after the results.", "structure": {"cell": {"a": 8.999, "b": 12.685, "c": 9.956, "beta": 109.08}, "sites": [["Tl", "4e", 0, 0.3605, 0.25], ["Ba", "4a", 0, 0, 0], ["Mn", "4e", 0, 0.6808, 0.25], ["Cl", "4e", 0, 0.1244, 0.25], ["Cl", "8f", 0.1435, 0.2052, 0.6486], ["Cl", "8f", 0.1559, 0.4243, 0.9429]], "relaxed_in": "r²SCAN+U+rVV10 (U = 1.7 eV on Mn)", "starting_structure": "a calculated one from the Alexandria database"}, "values": {"mean_charges_e": {"Tl": 0.78, "Ba": 1.62, "Mn": 1.42, "Cl": -0.76}, "mean_basin_volumes_Å3": {"Tl": 34.5, "Ba": 27.8, "Mn": 14.3, "Cl": 36.9}}, "ground_state": {"method": "r²SCAN+U+rVV10", "program": "our DFT code", "energy_above_hull_meV_per_atom": 138, "magnetic_order": "antiferromagnetic", "kind_of_order_is_decided_in_this_method": false}, "notes_on_the_results": {"notes": ["The basins leave out 3% of the cell, where the density is under 0.001 electrons per bohr³.", "The remaining notes are on the crystal's structure and ground state.", "The magnetic order is undecided, since the lowest states are too close to rank with confidence.", "The gap depends on the order: in r²SCAN+U+rVV10 and on the same k-points, another state, with a net moment of 5.0 μB per formula unit, has a gap that is 0.06 eV narrower."]}, "run_times": {"this_property": ["Our DFT code, r²SCAN+U+rVV10 single point with Bader charges (16 atoms, 84 k-points, spin-polarised): 2.1 min on 16 vCPUs (Intel Xeon)."]}}